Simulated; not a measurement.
{"formula": "K2TlPuF6", "space_group": "P2_1/c", "property": "relaxed structure and formation energy", "method": {"name": "r²SCAN+U (U = 1 eV on Pu)", "program": "dft", "known_error": "On 18 oxides and halides of Np and Pu in our tests, each left out of the fit of its elements' energies, it missed measured formation enthalpies by 0.04 eV per atom on average, but, partly against estimated enthalpies, it put some halides 0.05 to 0.27 too low."}, "notes": ["A learned potential took the relaxation's first steps, and DFT finished it. No distortion of lower symmetry was looked for, except any that an order of spins or orbitals brings, so the crystal may be unstable against one.", "The values with spin–orbit coupling rest on a further run, with no atom moved and the spins started along c. All the others leave it out.", "The hull is built from a list of measured and predicted phases of these elements, in the same method. Most of those were relaxed by a learned potential and then loosely by DFT, which in a few left the potential's cell as it was.", "The energies of the metals with a U, and of O₂, F₂ and Cl₂, each have a shift that is fitted to measured formation enthalpies.", "The density takes Pu's mass number as 244.", "A label such as F1 counts that element's sites, in the structure's order.", "The formation energy is relative to bcc K, hcp Tl, Pu's fitted energy and F₂'s fitted energy.", "Our list of phases has no other structure of this formula, so none was compared.", "The moments on plutonium are the spins alone, without the orbital moment, which opposes the spin and is usually as large or larger. The real moments on plutonium, and their order, may be quite different, or they may vanish. With five 5f electrons plutonium's real moment is about 1 μB at most, and with six it is zero, so a larger spin here doesn't mean a larger real moment.", "Plutonium has no stable isotope, so this crystal is radioactive.", "The formation energy isn't corrected for spin–orbit coupling.", "In our tests on NpO₂ and PuO₂, the gap in r²SCAN+U was 0.9 to 1.4 eV too narrow (against the measured gaps in McCleskey et al., J. Appl. Phys. 113, 013515, 2013).", "With spin–orbit coupling a gap in r²SCAN+U is usually too narrow, so it needn't be nearer the real one than the gap without.", "r²SCAN+U can choose the wrong magnetic order, or give one to a crystal that really has none."], "caution": "Some of these results are doubtful; see the notes after them.", "structure": {"cell": {"a": 6.538, "b": 6.793, "c": 10.998, "beta": 123.69}, "sites": [["K", "4e", 0.2131, 0.0456, 0.7279], ["Tl", "2a", 0, 0, 0], ["Pu", "2d", 0.5, 0, 0.5], ["F", "4e", 0.1676, 0.1612, 0.467], ["F", "4e", 0.224, 0.7385, 0.3973], ["F", "4e", 0.4173, 0.1012, 0.2793]], "relaxed_in": "r²SCAN+U (U = 1 eV on Pu)", "before_relaxation": {"source": "a calculated one from the Alexandria database", "space_group": "P2_1/c", "cell": {"a": 6.622, "b": 6.841, "c": 11.282, "beta": 123.66}, "sites": [["K", "4e", 0.2166, 0.0419, 0.7282], ["Tl", "2a", 0, 0, 0], ["Pu", "2d", 0.5, 0, 0.5], ["F", "4e", 0.1685, 0.1615, 0.4654], ["F", "4e", 0.2335, 0.7377, 0.4024], ["F", "4e", 0.41, 0.0956, 0.2817]]}}, "values": {"formation_energy_eV_per_atom": -3.198, "energy_above_hull_meV_per_atom": 66, "band_gap_eV": 2.18, "gap_is_direct": false, "least_direct_gap_eV": 2.19, "density_g_per_cm3": 5.24, "volume_Å3_per_atom": 20.32, "magnetic_order": "ferromagnetic", "kind_of_order_is_decided_in_this_method": false, "net_moment_μB_per_formula_unit": 5.0, "band_gap_with_spin_orbit_eV": 1.54, "dimensions_of_bonding": 3, "is_polar": false, "nearest_neighbours_Å": {"Pu–F": 2.27, "K–F": 2.62, "Tl–F": 2.66}, "neighbours": {"K": "7 F (6 at 2.62 to 2.83 and 1 at 3.44 Å) [1 more F at 3.93 Å]", "Tl": "6 F (2 at 2.66, 2 at 2.81 and 2 at 2.84 Å) [TlF₆ octahedron, angles 74 to 106°]", "Pu": "6 F (2 at 2.27, 2 at 2.28 and 2 at 2.33 Å) [PuF₆ octahedron, angles 83 to 97°]", "F1": "1 Pu at 2.27 Å, 3 K (1 at 2.62, 1 at 2.83 and 1 at 3.44 Å) and 1 Tl at 2.66 Å", "F2": "1 Pu at 2.33 Å, 2 K at 2.66 and 2.80 Å and 1 Tl at 2.81 Å", "F3": "1 Pu at 2.28 Å, 2 K at 2.65 and 2.66 Å and 1 Tl at 2.84 Å"}, "shortest_distances_of_other_pairs_Å": {"K–Tl": 3.72, "K–Pu": 3.89}, "lowest_mixture_of_other_formulas": [{"formula": "KPuF4", "space_group": "Pnma", "share_of_atoms": 0.6, "formation_energy_eV_per_atom": -3.829, "structure_is_by_analogy": true}, {"formula": "KF", "space_group": "Fm-3m", "share_of_atoms": 0.2, "formation_energy_eV_per_atom": -2.939, "structure_is_from": "the Materials Project"}, {"formula": "TlF", "space_group": "Pbcm", "share_of_atoms": 0.2, "formation_energy_eV_per_atom": -1.893, "structure_is_from": "the Materials Project"}], "energy_above_that_mixture_meV_per_atom": 66}, "notes_on_the_results": {"notes": ["The lowest orders that were compared lie within 1 meV per magnetic atom of each other, so in this method the crystal would order only below about 10 K, if at all, unless other pairs of spins couple more strongly.", "Through its 6 F, Tl shares corners with 6 Pu. Through its 6 F, Pu shares corners with 6 Tl. That count leaves out K.", "The magnetic order is undecided, since the lowest states are too close to rank with confidence.", "Occupations of the f shells' natural orbitals, out of 1 for each spin, with U = 1 eV on Pu: Pu, majority 1.00, 0.99 × 4, 0.06 × 2 and minority 0.05, 0.04, 0.03, 0.02 × 3, 0.00. These 5f orbitals are found without spin–orbit coupling, which would mix them, so the real states are combinations of them.", "The electrons with a U may settle in several states, and this is the lowest that a search found in this cell.", "The band gap is indirect, from Γ to the zone-boundary point k = (0.5, 0.5, 0). Both edges of the gap belong to the majority spin. The least direct gap within one spin lies at a point near k = (0.3, 0.32, 0.16). Here k is in the reciprocal axes of the conventional cell."]}, "run_times": {"relaxation_and_ground_state": ["The learned potential PET-OMat, first guess at the structure, which DFT may not use (20 atoms): 10 s on 4 vCPUs (AMD EPYC).", "r²SCAN+U single point, 8 runs (20 atoms, spin-polarised): from 42 s (18 k-points, light settings) to 5.0 min (24 k-points) on 4 vCPUs (Intel Xeon), summing to 15 min.", "r²SCAN+U single point, 9 runs (spin-polarised): from 17 s (20 atoms, 18 k-points, light settings) to 2.5 min (20 atoms, 96 k-points) on 16 vCPUs (Intel Xeon), summing to 11 min.", "r²SCAN+U search for the lowest filling of the orbitals, 2 runs (20 atoms, 8 k-points, spin-polarised, light settings): 52 s to 1.8 min each on 4 vCPUs (Intel Xeon).", "r²SCAN+U relaxation (20 atoms, 24 k-points, spin-polarised, 7 steps): 5.4 min on 16 vCPUs (Intel Xeon).", "r²SCAN+U single point with band energies, 3 runs (20 atoms, spin-polarised): from 28 s (18 k-points, bands at 19 k-points) to 2.0 min (96 k-points, bands at 82 k-points) on 16 vCPUs (Intel Xeon), summing to 4.0 min.", "r²SCAN+U+SOC single point with band energies, 2 runs (20 atoms, 18 k-points): 4.2 min (bands at 19 k-points) and 11 min (with a search for the band edges over many further k-points) on 16 vCPUs (Intel Xeon).", "Together these used 11 vCPU-hours."]}}